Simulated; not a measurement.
{"formula": "BiSbTe3", "space_group": "P2/m", "property": "a dopant's or impurity's charge states, levels and formation energy", "of": {"defect": "Sn on Bi's site"}, "series": ["Guests on Bi's site in BiSbTe3 (P2/m)", "Sn on Bi's site in different crystals"], "results": {"r²SCAN+rVV10": {"method": {"name": "r²SCAN+rVV10 supercell at one k-point, searched from several starting structures in PBEsol, corrected for its size, and set against HSE06's band edges, with the energies of the states that are stable or nearly so from a larger supercell of 100 atoms at four k-points", "program": "VASP 6.6.1 for the supercells and the alignment of the band edges, and our DFT code for the host's permittivities, gap in HSE06 and competing phases, with our own scripts for the search, the relaxations and the size correction", "known_error": "As it's run here, 23 levels of single acceptors were 0.20 eV from measured ones on average, or 48% of their mean depth, and mostly too deep. It gave no value for 1 more, which may be the harder ones. For impurities of all sorts it missed our pass mark in Ge, since it lacked over a fifth of the levels and it often mistook the change from one guest to another: 29 levels were 24% of the gap off on average, and mostly too high. The tests of the method as it's run here weren't blind: the calculation, and our rules for which values count, were refined after results on those cases had been seen, though nothing was fitted to them. With earlier builds and no larger supercell, a blind test missed our pass mark on 15 acceptors, whose depths were 0.20 eV from measured ones on average (75% of the mean depth), and mostly too large. Formation energies were checked only for 8 interstitial 3d metals in Si, and were 0.43 eV (16%) from measured ones on average, and mostly too low.", "formation_energies": "They are VASP's, all shifted by under 0.01 eV, which is our DFT code's difference from it on single points at a charge of −1, each with its own elements. That is because VASP's PAW files here are lighter."}, "values": {"host_band_gap_in_HSE06_eV": 0.6, "stable_charges": [0, -1], "transition_levels": [{"charges": "0/-1", "rests_on": "a hydrogen-like model with r²SCAN's band mass", "above_valence_band_eV": 0.0, "below_conduction_band_eV": 0.6, "kind": "shallow acceptor"}], "formation_energy_with_fermi_level_at_valence_band_top_eV": {"0": 0.22, "-1": 0.22}, "formation_energy_with_fermi_level_in_mid_gap_eV": -0.08, "growth_for_these_energies": {"favours_the_defect": "most", "chemical_potentials_from_elements_at_0_K_eV": {"Sn": -0.58, "Bi": -0.67}, "in_equilibrium_with": ["elemental Te", "solid Bi₂Te₃ from the Materials Project", "solid Sn₃Te₄ from Alexandria"]}}, "bader_charges": {"method": "Bader's partition of r²SCAN+rVV10's density in our DFT code, on VASP's structures and spins, in units of e. They are usually much smaller than formal charges.", "by_the_cell's_charge": {"−1": {"guest": 0.67, "atom_that_it_replaces": 0.77, "nearest_neighbours": [{"element": "Te", "count": 6, "mean_charge": -0.52, "in_the_perfect_crystal": -0.5}]}}}, "second_code": {"method": "Our DFT code repeated the stable states in r²SCAN+rVV10 as single points on VASP's structures and spins, with its own PAW files and its own energies of the elements. It then searched each for a lower electronic state, with the spin free and the atoms held. The structures, the band edges, any change in a larger supercell and any hydrogen-like estimate are taken from the first calculation, so those aren't checked.", "formation_energy_from_the_elements_in_mid_gap": {"VASP_eV": 0.01, "dft_eV": 0.01}, "search_by_charge": {"−1": "It found no state more than 0.05 eV lower."}}}, "HSE06": {"method": {"name": "HSE06 supercell at one k-point, with the atoms relaxed from where r²SCAN+rVV10 left them after a search in PBEsol, and corrected for its size, with r²SCAN+rVV10's changes of energy in a larger supercell of 100 atoms at four k-points", "program": "Our DFT code, after the semilocal runs in VASP 6.6.1, with our own scripts for the search, the relaxations and the size correction", "known_error": "As it's run here, 22 levels of single acceptors were 0.12 eV from measured ones on average, or 29% of their mean depth. It gave no value for 2 more, which may be the harder ones. For impurities of all sorts it missed our pass mark in Ge, since it lacked over a fifth of the levels and it often mistook the change from one guest to another: 30 levels were 24% of the gap off on average, and mostly too high. The tests of the method as it's run here weren't blind: the calculation, and our rules for which values count, were refined after results on those cases had been seen, though nothing was fitted to them."}, "values": {"host_band_gap_eV": 0.63, "stable_charges": [0, -1], "transition_levels": [{"charges": "0/-1", "rests_on": "a hydrogen-like model with r²SCAN's band mass", "above_valence_band_eV": 0.0, "below_conduction_band_eV": 0.63, "kind": "shallow acceptor"}]}}, "DD-RSH-CAM": {"method": {"name": "DD-RSH-CAM supercell at one k-point, with the atoms relaxed from where r²SCAN+rVV10 left them after a search in PBEsol, and corrected for its size, with r²SCAN+rVV10's changes of energy in a larger supercell of 100 atoms at four k-points", "program": "Our DFT code, after the semilocal runs in VASP 6.6.1, with our own scripts for the search, the relaxations and the size correction", "known_error": "As it's run here, 20 levels of single acceptors were 0.53 eV from measured ones on average, or 122% of their mean depth, and mostly too deep. We count that as a miss. It gave no value for 4 more, which may be the harder ones. For impurities of all sorts it missed our pass mark in Ge, since it lacked over a fifth of the levels and it often mistook the change from one guest to another: 30 levels were 23% of the gap off on average, and mostly too high. The tests of the method as it's run here weren't blind: the calculation, and our rules for which values count, were refined after results on those cases had been seen, though nothing was fitted to them."}, "values": {"host_band_gap_eV": 0.47, "stable_charges": [0, -1], "transition_levels": [{"charges": "0/-1", "rests_on": "a hydrogen-like model with r²SCAN's band mass", "above_valence_band_eV": 0.0, "below_conduction_band_eV": 0.47, "kind": "shallow acceptor"}]}}}, "agreement": "The functionals r²SCAN+rVV10, HSE06 and DD-RSH-CAM agree that this defect can turn negative (an acceptor level), and that it is stable at a charge of 0 and −1. A level counts here however deep it is, and needn't dope the crystal. The one level that can be compared is (0/−1): r²SCAN+rVV10, HSE06 and DD-RSH-CAM make it shallow by the same hydrogen-like model, and differ by under 1% of the gap. These results aren't independent: the hybrids start from r²SCAN+rVV10's structures and spins, or from each other's, and try no other charge, and r²SCAN+rVV10 takes HSE06's band edges.", "formation_energy_from_the_elements_in_mid_gap": {"about": "The guest comes from its element at 0 K, and any atom that it replaces returns to its own, so no compound limits their chemical potentials. The Fermi level is in the middle of HSE06's gap, and each method has its own lowest charge there. The elements have r²SCAN's structures and magnetic orders in each method, but for weak moments and moves worth under 0.05 eV, and any change that r²SCAN found in a larger supercell is added in each. Unless it's noted otherwise, the r²SCAN and rev-vdW-DF2 values are VASP's, shifted by our DFT code's difference from it on single points in r²SCAN. The HSE06 value comes from the same code and supercells as its levels, with no dispersion forces. The rev-vdW-DF2 value comes from single points in VASP on r²SCAN's structures and spins, at each charge within 0.5 eV of the lowest in r²SCAN. HSE06's and rev-vdW-DF2's formation energies haven't been checked against measurements.", "r²SCAN+rVV10": {"program": "VASP, shifted towards our DFT code", "charge": -1, "energy_eV": 0.01}, "HSE06": {"program": "our DFT code", "charge": -1, "energy_eV": -0.01, "by_charge_with_fermi_level_at_valence_band_top_eV": {"−1": 0.31}}, "rev-vdW-DF2": {"program": "VASP, shifted towards our DFT code", "charge": -1, "energy_eV": -0.11}, "agreement": {"on_the_sign": "too near zero to tell", "spread_eV": 0.12}}, "explaining_quantities": {"about": "These are for the first supercell, and the charges that came out stable, except those whose energy is only an estimate. Each functional relaxes from the last one's structure, and stops once it's predicted to gain under 8 meV more (16 in r²SCAN, after its first step), so distances may be a few hundredths of an Å off its own minimum, or still the last one's. One k-point can split bonds that should be equal, by as much as 6% for a soft centre in a narrow gap, and so a splitting of that size doesn't show a real distortion. A guest's move off its site may be false too. Orbitals are Kohn–Sham ones at the supercell's one k-point, which misses the band edges, and count from that functional's own valence-band top with no correction for the cell's charge, so they aren't transition levels. The nearest atoms needn't all be bonded.", "host_band_edges_on_r²SCAN+rVV10's_structure_with_the_mean_potentials_aligned": {"r²SCAN+rVV10": {"valence_band_top_eV": 0.0, "conduction_band_bottom_eV": 0.44}, "HSE06": {"valence_band_top_eV": -0.16, "conduction_band_bottom_eV": 0.44}}, "host_static_permittivity_in_r²SCAN_principal_values": [27.1, 157.0, 159.9], "r²SCAN+rVV10": {"moments_and_shares": "within VASP's atomic spheres", "nearest_atoms_of_the_replaced_atom_Å": {"Te": [3.05, 3.06, 3.09, 3.22, 3.22, 3.24]}, "by_charge": {"-1": {"no_atom_moved_in_this_functional": true, "nearest_atoms_Å": {"Te": [3.05, 3.05, 3.07, 3.21, 3.24, 3.27]}, "guest_off_its_site_Å": 0.02, "largest_move_of_a_host_atom_Å": 0.05, "the_cell's_moment_μB": 0, "highest_filled_orbital": {"eV": -0.12, "percent_on_the_guest": 9}, "lowest_empty_orbital": {"eV": 0.66, "percent_on_the_guest": 1}}}}, "HSE06": {"moments_and_shares": "Hirshfeld's and Voronoi's, in our DFT code", "nearest_atoms_of_the_replaced_atom_Å": {"Te": [3.04, 3.06, 3.08, 3.21, 3.21, 3.23]}, "by_charge": {"-1": {"nearest_atoms_Å": {"Te": [3.06, 3.06, 3.08, 3.22, 3.24, 3.28]}, "guest_off_its_site_Å": 0.02, "largest_move_of_a_host_atom_Å": 0.06, "the_cell's_moment_μB": 0, "highest_filled_orbital": {"eV": -0.12, "percent_on_the_guest": 6}, "lowest_empty_orbital": {"eV": 0.92, "percent_on_the_guest": 2}}}}, "DD-RSH-CAM": {"moments_and_shares": "Hirshfeld's and Voronoi's, in our DFT code", "nearest_atoms_of_the_replaced_atom_Å": {"Te": [3.05, 3.06, 3.09, 3.22, 3.22, 3.24]}, "by_charge": {"-1": {"nearest_atoms_Å": {"Te": [3.06, 3.06, 3.08, 3.22, 3.25, 3.28]}, "guest_off_its_site_Å": 0.02, "largest_move_of_a_host_atom_Å": 0.06, "the_cell's_moment_μB": 0, "highest_filled_orbital": {"eV": -0.14, "percent_on_the_guest": 6}, "lowest_empty_orbital": {"eV": 0.74, "percent_on_the_guest": 2}}}}}, "structure": {"host": {"relaxed_in": "r²SCAN+rVV10", "relaxed_by": "our DFT code", "cell": {"a": 7.526, "b": 4.339, "c": 10.692, "beta": 103.61}, "sites": [["Bi", "2m", 0.3967, 0, 0.1951], ["Sb", "2n", 0.1013, 0.5, 0.8084], ["Te", "1a", 0, 0, 0], ["Te", "1e", 0.5, 0.5, 0], ["Te", "2m", 0.2064, 0, 0.646], ["Te", "2n", 0.2771, 0.5, 0.3604]], "starting_structure": "an ordered model of a disordered alloy, made by putting other elements into a structure from the Materials Project or the Crystallography Open Database and relaxing it with the learned potential PET-OMat"}, "defect_in_r²SCAN+rVV10": {"supercell_vectors_Å": [[-7.526, 8.678, 0.004], [5.016, 4.339, 10.388], [2.51, 8.678, -10.393]], "the_16_nearest_atoms_from_the_guest_by_charge_Å": {"-1": [["Te", -1.27, 2.15, 1.74], ["Te", -1.27, -2.18, 1.72], ["Te", 2.6, -0.03, 1.63], ["Te", -2.48, -0.03, -2.04], ["Te", 1.27, 2.15, -2.06], ["Te", 1.27, -2.2, -2.06], ["Sb", -3.7, 2.15, -0.02], ["Sb", -3.69, -2.17, -0.03], ["Bi", -0.01, 4.31, 0.01], ["Bi", 0.0, -4.32, 0.0], ["Sb", 3.77, 2.13, -0.06], ["Sb", 3.77, -2.16, -0.05], ["Sb", -1.27, 2.14, -4.04], ["Sb", -1.26, -2.2, -4.04], ["Bi", 2.52, -0.03, -4.07], ["Te", -4.9, -0.03, 1.65]]}}}, "notes": {"on all the methods": ["Charges from +1 to −1 were calculated, in a supercell of 50 atoms whose images lie 11.5 Å apart. There, at one mean-value k-point, away from Γ, VASP relaxed 36 defect structures with PBEsol, and then, with r²SCAN+rVV10, the best at each charge that the defect held. A relaxation stops, often at its first step in the second functional, once it is predicted to gain under 4 meV more in the first or 8 meV in the second (16 after its first step), and that gain is counted. One that runs out of steps may have up to 50 meV left. The size correction (after Kumagai and Oba) uses a static permittivity of 27 to 160 by axis. Across a direct gap of only 0.47 eV that permittivity may be too large, and so the correction too small. It may also be unconverged. Of the structures in PBEsol, 16 began from random distortions, at charges of +1 and −1, and two of these came to no usable end. Where PBEsol left other forms near the best there, the lowest few were relaxed in r²SCAN+rVV10 too. That stage found no clearly lower state that is counted.", "Only the nearest neighbours are listed, so longer bonds may be left out.", "Every value leaves out spin–orbit coupling, which in r²SCAN+rVV10 narrows the host's gap by 0.35 eV (78%).", "The host was relaxed with its symmetry kept. On a coarser k-mesh that both codes took, VASP's gap with the supercell's PAW files differs from our DFT code's in HSE06 by −0.069 eV (−11.4%), and in DD-RSH-CAM by −0.055 eV (−11.9%). The conduction-band bottom is set by our DFT code's gap, so depths below it from VASP's cells would change by as much against VASP's own.", "DD-RSH-CAM's share of exact exchange comes from the electronic permittivity in r²SCAN, and wasn't made self-consistent. Fitted to the screening in the random-phase approximation on r²SCAN's bands, its inverse range is 1.17 Å⁻¹.", "Spin–orbit coupling closes the host's gap in r²SCAN, or nearly does, and may invert its bands, so that gap's change may understate how far the edges move.", "The search can still miss a lower structure. In 91 settled defects of a random sample, twelve further random starting structures at each charge that they held lowered the least energy at some Fermi level by over 0.1 eV in 11, in r²SCAN's first supercell. The median of those falls was 0.4 eV (17% of the gap), and the largest 1.9 eV. Counting unstable charges too, 27 of 424 states fell by over 0.1 eV. This record's values include no such further random structures.", "To scale any error here, 0.1 eV is 17% of this crystal's gap in HSE06. The tests and other runs of ours that the methods' notes cite mostly used earlier builds of the programs."], "on r²SCAN+rVV10": ["Aligned by the mean electrostatic potential, HSE06's valence-band top lies 0.16 eV below r²SCAN+rVV10's, and its conduction-band bottom 0.01 eV above r²SCAN+rVV10's, whose gap is 0.44 eV with the supercell's settings. Unless it is said below, a deep level stays put while those edges move, so its depth changes by that edge's shift.", "With r²SCAN+rVV10, VASP also relaxed the states that are stable or nearly so in a larger supercell, of 100 atoms whose images lie 15.1 Å apart, and corrected them likewise. That changed their energies by +0.12 eV at +1 and +0.01 eV at −1. In that cell they and the perfect crystal were last relaxed with four k-points in place of one, which by itself changed their energies by up to 0.01 eV, except that a state with a trapped or a widely spread carrier kept one, and takes that change from a state without it. The results include those changes, while the structures are the first cell's. Any other charge takes the change of the nearest one that was repeated. Counting from the valence-band top, the first cell alone gave (0/−1) shallow, under 0.01 eV from the valence-band top by a hydrogen-like model.", "The level (0/−1) is shallow: no deeper state of its hole was found by a search that began in PBEsol, and a hydrogen-like model with a calculated band mass of 0.17 free-electron masses binds it by under 0.01 eV.", "At a charge of −1, it has 6 Te at 3.05 to 3.27 Å, where Bi had 6 Te at 3.06 to 3.23 Å.", "These energies put the crystal 2 meV per atom above its competing phases of other formulas, which is within the functional's error, so it is taken as level with them, which narrows the chemical potentials' range or fixes them.", "With the Fermi level at the valence-band top, the formation energy is 0.50 eV at a charge of +1. By these runs that charge is never stable, and in a larger cell the defect may not keep it.", "With the Fermi level less than 0.39 eV below the conduction-band bottom its energy is below zero, so it would form until it had pushed the Fermi level back.", "The chemical potentials rest on energies at 0 K in r²SCAN+rVV10, by our DFT code, of the elements, the host and any competing phases, each relaxed within its symmetry and searched for lower magnetic states in small cells. Those phases were picked from lists of known and predicted crystals by earlier calculations and learned potentials' estimates, so one may have been missed. Unmeasured cells that seem to be only the host with a little of the guest weren't counted.", "The potentials depend on a compound of which our lists have no measured structure. If it isn't really so stable, the defect would usually cost less."], "on HSE06": ["Our DFT code then relaxed the perfect cell and three of the defect's structures in HSE06, on the same lattice but without dispersion forces. The perfect cell's atoms moved by up to 0.05 Å, which gained 0.05 eV, and the defect's structures were given the same moves beforehand. The valence-band top and the gap of 0.63 eV are HSE06's by our DFT code for the crystal's own cell, whose atoms were relaxed likewise, but on a k-mesh and with its symmetry kept. That widened the gap by 0.03 eV.", "At each structure's end our DFT code searched for a lower electronic state, with the net spin free. The atoms were held in that search, so it can miss a state that is lower only once they have moved. For the states that count it found none more than 0.03 eV lower.", "With r²SCAN+rVV10, VASP also relaxed the states that are stable or nearly so in a larger supercell, of 100 atoms whose images lie 15.1 Å apart, and corrected them likewise. That changed their energies by +0.12 eV at +1 and +0.01 eV at −1. In that cell they and the perfect crystal were last relaxed with four k-points in place of one, which by itself changed their energies by up to 0.01 eV, except that a state with a trapped or a widely spread carrier kept one, and takes that change from a state without it. HSE06 wasn't run in that cell, and its energies at those charges are given the same changes. Any other charge takes the change of the nearest one that was repeated.", "As the Fermi level rises through the gap, the defect's charge goes from 0 to −1. (0/−1) is shallow: no deeper state of its hole was found, and a hydrogen-like model with a calculated band mass of 0.17 free-electron masses binds it by under 0.01 eV. No positive state was found to be stable in the gap (though the crossing (+1/−1) lies only 0.04 eV inside the valence band).", "Counting from the valence-band top, the study from r²SCAN+rVV10's energies, in HSE06's gap of 0.60 eV on r²SCAN's structure, has (0/−1) shallow, under 0.01 eV from the valence-band top by a hydrogen-like model.", "At a charge of −1, it has 6 Te at 3.06 to 3.28 Å, where Bi had 6 Te at 3.06 to 3.22 Å.", "The defect's own relaxation in HSE06 gained 0.02 eV at +1, 0.00 eV at 0 and 0.01 eV at −1.", "A shallow level's depth isn't the hybrid's own, since the model takes the mass and permittivity that the study in r²SCAN used."], "on DD-RSH-CAM": ["Our DFT code then relaxed the perfect cell and three of the defect's structures in DD-RSH-CAM, on the same lattice but without dispersion forces. The perfect cell's atoms moved by up to 0.02 Å, which gained 0.00 eV, and the defect's structures were given the same moves beforehand. The valence-band top and the gap of 0.47 eV are DD-RSH-CAM's by our DFT code for the crystal's own cell, whose atoms were relaxed likewise, but on a k-mesh and with its symmetry kept. That widened the gap by 0.01 eV. DD-RSH-CAM's share of exact exchange falls from 100% at short range to 3% at long range, which is the inverse of the crystal's electronic permittivity, and is half way between at 0.4 Å.", "At each structure's end our DFT code searched for a lower electronic state, with the net spin free. The atoms were held in that search, so it can miss a state that is lower only once they have moved. For the states that count it found none more than 0.03 eV lower.", "With r²SCAN+rVV10, VASP also relaxed the states that are stable or nearly so in a larger supercell, of 100 atoms whose images lie 15.1 Å apart, and corrected them likewise. That changed their energies by +0.12 eV at +1 and +0.01 eV at −1. In that cell they and the perfect crystal were last relaxed with four k-points in place of one, which by itself changed their energies by up to 0.01 eV, except that a state with a trapped or a widely spread carrier kept one, and takes that change from a state without it. DD-RSH-CAM wasn't run in that cell, and its energies at those charges are given the same changes. Any other charge takes the change of the nearest one that was repeated.", "As the Fermi level rises through the gap, the defect's charge goes from 0 to −1. (0/−1) is shallow: no deeper state of its hole was found, and a hydrogen-like model with a calculated band mass of 0.17 free-electron masses binds it by under 0.01 eV. No positive state was found to be stable in the gap (though the crossing (+1/−1) lies only 0.10 eV inside the valence band).", "Counting from the valence-band top, the study from r²SCAN+rVV10's energies, in HSE06's gap of 0.6 eV, has (0/−1) shallow, under 0.01 eV from the valence-band top by a hydrogen-like model.", "At a charge of −1, it has 6 Te at 3.06 to 3.28 Å, where Bi had 6 Te at 3.06 to 3.23 Å.", "The defect's own relaxation in DD-RSH-CAM gained 0.01 eV at +1, 0.00 eV at 0 and 0.00 eV at −1.", "A shallow level's depth isn't the hybrid's own, since the model takes the mass and permittivity that the study in r²SCAN used."]}, "run_times": ["HSE06 single point, with a search for lower states, in our DFT code (50 atoms): 13 s on one H100.", "HSE06 relaxation, with a search for lower states, in our DFT code, 4 runs (50 atoms): 161 to 1,502 s each on 8 vCPUs (AMD EPYC, Intel Xeon).", "HSE06 band edges of the host in our DFT code (10 atoms): 12 s on 16 vCPUs (AMD EPYC).", "HSE06 relaxation of the host's own cell in our DFT code (10 atoms): 47 s on 8 vCPUs (AMD EPYC).", "HSE06 band edges of the host in our DFT code (10 atoms): 24 s on 8 vCPUs (AMD EPYC).", "DD-RSH-CAM single point, with a search for lower states, in our DFT code (50 atoms): 219 s on 8 vCPUs (AMD EPYC).", "DD-RSH-CAM relaxation, with a search for lower states, in our DFT code, 4 runs (50 atoms): 155 to 1,511 s each on 8 vCPUs (AMD EPYC, Intel Xeon).", "DD-RSH-CAM band edges of the host in our DFT code (10 atoms): 14 s on 16 vCPUs (AMD EPYC).", "DD-RSH-CAM relaxation of the host's own cell in our DFT code (10 atoms): 58 s on 8 vCPUs (AMD EPYC).", "DD-RSH-CAM band edges of the host in our DFT code (10 atoms): 74 s on 8 vCPUs (Intel Xeon).", "HSE06 single point of a reference in our DFT code, 2 runs (2 atoms): 12 to 16 s each on 8 vCPUs (AMD EPYC).", "r²SCAN+rVV10 single point, with a search for lower states, in our DFT code, 2 runs (50 atoms): 49 to 138 s each on 8 vCPUs (AMD EPYC, Intel Xeon).", "r²SCAN+rVV10 single point of a reference in our DFT code, 2 runs (2 atoms): 3 to 6 s each on 8 vCPUs (AMD EPYC, Intel Xeon)."]}